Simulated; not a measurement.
{"series": "Core levels of the products of the adsorption of the compounds MF4 on bare monoclinic ZrO₂(-111)", "what_changes": "the central atom M", "about": "These values are gathered from the members' own records, and the series may have further members that aren't given here. A pair of members is compared in the methods that have both. The methods disagree on it if two put it in opposite orders, each by more than any stated margin, and it's otherwise too close to tell if one is within that margin. Signs are counted likewise. A percentage is null where the mean size is within the margin. Agreement between methods doesn't show that they're right.", "quantities": [{"quantity": "shift of the named atom's line from the free molecule's, in eV", "methods_and_checks": ["Plane-wave PAW DFT in VASP 6.6.1, as the difference of total energies with and without a core hole, corrected on a surface for the hole's periodic images. Each functional takes the same structure, which r²SCAN+rVV10 in our DFT code relaxed, mostly from a learned potential's proposal. Each element's binding energies are tied to one measured line, so the functionals' agreement on their size shows little, and it's their changes between members that test them. The runs have a frozen core, and on our test molecules r²SCAN's 2p shifts of Al, Si, P and S were on average 6 to 7% larger than all-electron PySCF's, by up to 0.6 eV, and some metals' were off by as large a share or more. A small shift whose initial- and final-state parts nearly cancel can be off by a larger one. A member with unlike atoms of an element gives the sort that its note names. Unless the quantity names an element, that atom can be of another element from one member to the next, as the one that binds comes first. Outside metals each face has its own zero, its vacuum level, so a change of binding energy between faces includes that of their potentials, and spectra wouldn't show it as it stands. Members can differ in their site and coverage, and their own records have the known errors."], "members": [{"member": "SiF4", "note": "2p3/2 of Si in F3Si, bonded to 3 F, and to O of the surface; counted from free SiF4's Si bonded to 4 F; its sort is unchecked against measurements", "r²SCAN": -2.4, "HSE06": -2.38, "PBEsol": -2.43}, {"member": "SF4", "note": "2p3/2 of S in F3S, bonded to 3 F, and to O of the surface; counted from free SF4's S bonded to 4 F; its own record has a doubt; its sort is unchecked against measurements. Its energy was slow to settle, probably as electrons drifted into a level that the hole pulls down, so every functional's value may include some or all of that transfer.", "r²SCAN": -2.95, "HSE06": -2.79, "PBEsol": -2.96}], "agreement": {"margin": 0.1, "all methods": {"on_each_member's_sign": {"agree": 2, "disagree": 0}, "on_each_pair's_order": {"agree": 1, "disagree": 0}}, "HSE06 against r²SCAN": {"on_each_member's_sign": {"agree": 2, "disagree": 0}, "on_each_pair's_order": {"agree": 1, "disagree": 0}, "mean_difference": 0.09, "mean_absolute_difference_as_percent_of_the_mean_size": 3.4, "mean_absolute_difference_in_changes_between_members_as_percent_of_their_mean_size": 25.5}, "PBEsol against r²SCAN": {"on_each_member's_sign": {"agree": 2, "disagree": 0}, "on_each_pair's_order": {"agree": 1, "disagree": 0}, "mean_difference": -0.02, "mean_absolute_difference_as_percent_of_the_mean_size": 0.7, "mean_absolute_difference_in_changes_between_members_as_percent_of_their_mean_size": 3.6}}}, {"quantity": "F 1s binding energy from the clean face's vacuum level, in eV", "methods_and_checks": ["Plane-wave PAW DFT in VASP 6.6.1, as the difference of total energies with and without a core hole, corrected on a surface for the hole's periodic images. Each functional takes the same structure, which r²SCAN+rVV10 in our DFT code relaxed, mostly from a learned potential's proposal. Each element's binding energies are tied to one measured line, so the functionals' agreement on their size shows little, and it's their changes between members that test them. The runs have a frozen core, and on our test molecules r²SCAN's 2p shifts of Al, Si, P and S were on average 6 to 7% larger than all-electron PySCF's, by up to 0.6 eV, and some metals' were off by as large a share or more. A small shift whose initial- and final-state parts nearly cancel can be off by a larger one. A member with unlike atoms of an element gives the sort that its note names. Unless the quantity names an element, that atom can be of another element from one member to the next, as the one that binds comes first. Outside metals each face has its own zero, its vacuum level, so a change of binding energy between faces includes that of their potentials, and spectra wouldn't show it as it stands. Members can differ in their site and coverage, and their own records have the known errors."], "members": [{"member": "SiF4", "note": "1s of F, bonded to 2 Zr of the surface; its sort is unchecked against measurements", "r²SCAN": 689.13, "HSE06": 689.05, "PBEsol": 689.14}, {"member": "SF4", "note": "1s of F, bonded to Zr of the surface; its sort is unchecked against measurements", "r²SCAN": 689.1, "HSE06": 689.04, "PBEsol": 689.13}], "agreement": {"margin": 0.1, "all methods": {"on_each_member's_sign": {"agree": 2, "disagree": 0}, "on_each_pair's_order": {"agree": 0, "disagree": 0, "too_close_to_tell": 1}}, "HSE06 against r²SCAN": {"on_each_member's_sign": {"agree": 2, "disagree": 0}, "on_each_pair's_order": {"agree": 0, "disagree": 0, "too_close_to_tell": 1}, "mean_difference": -0.07, "mean_absolute_difference_as_percent_of_the_mean_size": 0.0, "mean_absolute_difference_in_changes_between_members_as_percent_of_their_mean_size": null}, "PBEsol against r²SCAN": {"on_each_member's_sign": {"agree": 2, "disagree": 0}, "on_each_pair's_order": {"agree": 0, "disagree": 0, "too_close_to_tell": 1}, "mean_difference": 0.02, "mean_absolute_difference_as_percent_of_the_mean_size": 0.0, "mean_absolute_difference_in_changes_between_members_as_percent_of_their_mean_size": null}}}, {"quantity": "shift from the substrate's own line, of a surface atom that the species has changed, in eV", "methods_and_checks": ["Plane-wave PAW DFT in VASP 6.6.1, as the difference of total energies with and without a core hole, corrected on a surface for the hole's periodic images. Each functional takes the same structure, which r²SCAN+rVV10 in our DFT code relaxed, mostly from a learned potential's proposal. Each element's binding energies are tied to one measured line, so the functionals' agreement on their size shows little, and it's their changes between members that test them. The runs have a frozen core, and on our test molecules r²SCAN's 2p shifts of Al, Si, P and S were on average 6 to 7% larger than all-electron PySCF's, by up to 0.6 eV, and some metals' were off by as large a share or more. A small shift whose initial- and final-state parts nearly cancel can be off by a larger one. A member with unlike atoms of an element gives the sort that its note names. Unless the quantity names an element, that atom can be of another element from one member to the next, as the one that binds comes first. Outside metals each face has its own zero, its vacuum level, so a change of binding energy between faces includes that of their potentials, and spectra wouldn't show it as it stands. Members can differ in their site and coverage, and their own records have the known errors."], "members": [{"member": "SiF4", "note": "3d5/2 of surface Zr bonded to 6 O, and to F of the species; its sort is unchecked against measurements", "r²SCAN": 0.13, "HSE06": 0.14, "PBEsol": 0.12}, {"member": "SF4", "note": "3d5/2 of surface Zr bonded to 6 O, and to F of the species; its sort is unchecked against measurements", "r²SCAN": 0.08, "HSE06": 0.09, "PBEsol": 0.09}], "agreement": {"margin": 0.1, "all methods": {"on_each_member's_sign": {"agree": 1, "disagree": 0, "too_close_to_tell": 1}, "on_each_pair's_order": {"agree": 0, "disagree": 0, "too_close_to_tell": 1}}, "HSE06 against r²SCAN": {"on_each_member's_sign": {"agree": 1, "disagree": 0, "too_close_to_tell": 1}, "on_each_pair's_order": {"agree": 0, "disagree": 0, "too_close_to_tell": 1}, "mean_difference": 0.01, "mean_absolute_difference_as_percent_of_the_mean_size": 9.5, "mean_absolute_difference_in_changes_between_members_as_percent_of_their_mean_size": null}, "PBEsol against r²SCAN": {"on_each_member's_sign": {"agree": 1, "disagree": 0, "too_close_to_tell": 1}, "on_each_pair's_order": {"agree": 0, "disagree": 0, "too_close_to_tell": 1}, "mean_difference": 0.0, "mean_absolute_difference_as_percent_of_the_mean_size": 9.5, "mean_absolute_difference_in_changes_between_members_as_percent_of_their_mean_size": null}}}]}